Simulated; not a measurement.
{"title": "Selective deposition: HfCl₄ [hafnium tetrachloride] on a layer of the inhibitor Hacac [acetylacetone (enol)] on bare C54-TiSi₂(001)", "layer": {"each_molecule_binds_by": "Hacac → C₅H₇O₂* + H*", "molecules_in_the_full_cell": 4, "molecules_per_nm2": 2.6, "note": "The layer is taken as given here, whether or not it would form and last at a process's temperature."}, "notation": "A star marks what is bound to the surface, and an inhibitor's group is written as its formula in square brackets.", "series": [{"series": "Selective deposition: HfCl₄ [hafnium tetrachloride] on a layer of Hacac [acetylacetone (enol)] on each surface", "what_changes": "the surface"}, {"series": "Selective deposition: each precursor on a layer of Hacac [acetylacetone (enol)] on bare C54-TiSi₂(001)", "what_changes": "the precursor"}, {"series": "Selective deposition: HfCl₄ [hafnium tetrachloride] on a layer of each inhibitor on bare C54-TiSi₂(001)", "what_changes": "the inhibitor"}], "method": {"slab": "The slab was cut from the bulk crystal, with 4 atomic layers. The lowest 2 are held at the bulk's places. Learned potentials proposed the layer's packing. For this record DFT relaxed all but the 48 held atoms of the slab's 156 (Ti₃₂Si₆₄C₂₀H₃₂O₈), in a periodic cell of 12.55 by 12.62 Å at 98° (1.57 nm²) that is 30 Å high. Those atoms and that height are the full layer's.", "dft": "Plane-wave PAW DFT, with a cutoff of 540 eV (around which the plane waves fade out), a 2×2 mesh of k-points shifted from Γ by 0.5 and 0.5 of a step, Gaussian smearing of 0.2 eV and a dipole correction. Each gas is one molecule in a box, at the same cutoff. Structures were converged on r²SCAN+rVV10's own forces, to 0.05 eV/Å, or at worst 0.1, unless a doubt says otherwise, by our optimiser, in which a learned potential only chooses the next point. Each energy is then a single point with a search for lower electronic states, magnetic ones included. The values in optB88-vdW and rev-vdW-DF2 are such single points on r²SCAN+rVV10's structures, and not those methods' own minima or saddles.", "search": "The structures were proposed by the potential PET-MAD (PET-MAD-S 1.6, learned from r²SCAN without spin), with D3(BJ) added. For binding, the whole precursor was dropped on the layer from up to 32 starts, and the lowest were briefly annealed with the layer. A reaction's own start counts as bound too, unless the potential's way in to it has a hump that would hinder it. A lower start behind such a hump is noted, or listed as a reaction if it binds by over 1.8 eV. Each search's energies count from the lowest, in DFT, of a few forms of the layer alone, among them any lower one that it had itself made. These reactions were searched, unless a note says otherwise: the sort that is fastest on the clean face and up to two others, at the roomiest places that the layer leaves, and the likeliest of a few sorts of attack on the inhibitor. For each, the precursor was lowered into the layer from up to 32 starts, held with its bonds half made, and annealed. The lowest structures were climbed to saddles, or scanned along those bonds. Where the top was low, the precursor was also drawn back out by stages, to look for a higher point on its way in. DFT then converged the best path's top and its products, but didn't follow the path between them. A saddle has a negative curvature in DFT along the reacting bonds, and may have soft unstable motions besides. Where none was reached, the top is a structure that springs held, without the springs' energy, which can lie above or below the true saddle. Where the way in has a top too, the values are for the one whose free energy at 500 K is estimated to be higher, and each rate takes whichever is higher by its own method and temperature. A second learned potential also annealed some of the best structures, and its structure is used where DFT found that clearly lower. A lower pose or path, or another reaction altogether, may exist.", "states": "All of these are r²SCAN+rVV10's, unless a key names another method. An atom's number is its place in the cell, and a bonded neighbour is any atom within about 1.3 times the sum of the covalent radii, which at a saddle can be a mere contact. Energies count from the surface before the step, with any arriving gas far away. The dipole is the whole cell's, and is positive where its positive end is on top. The room above a site is the mean distance to the inhibitors' nearest heavy atom from points 1.5, 3 and 4.5 Å above it, each counted up to 6 Å. Positions are those of the precursor and the atoms that hold it, with the vacuum along +z.", "rates": "Rates are by transition-state theory, from each named method's energies on r²SCAN+rVV10's structures, with a value for each temperature. The spread is the range of the methods' logarithms. rev-vdW-DF2 and optB88-vdW are close kin, so their agreement shows little. Gases are ideal, with their translation, rigid rotation, symmetry number and spin. Vibrations from the clean face are r²SCAN+rVV10's harmonic ones for the same sort of state without the inhibitor, so they leave out any entropy that crowding takes. Estimated vibrations come from a rule of ours, which turns a gas's rigid motions into soft vibrations and is fitted to calculated ones, so their prefactors are only typical ones. On 919 calculated states, most of them outside that fit, it misses the free energy's thermal part by 12% on average (about 13-fold in a rate at 280 °C), and by far more with bulky ligands, so it's shifted to match a like calculated state where there is one. Every site is taken to cover 0.2 nm², to match the calculated one, to ignore its neighbours and to trap each molecule that strikes it while it's empty. Desorption follows from that by detailed balance. “At once” marks a constant over kT/h, about 10¹³ s⁻¹, where this theory fails and no spread is given. A reaction's rate is how fast an unreacted site is converted for good, if that were its only reaction. A product can fall back until its by-product leaves, or until a further step uses it up, which is assumed to take a second. Only the time that a site spends unreacted is counted, so a rate can exceed that step's. The rate includes the wait for a molecule, so it can't exceed the collisions, and methods that all reach that limit may still differ on the barrier. Tunnelling, other conformers and a weakly bound molecule's free gliding are left out, so the spread isn't the whole error. These are single steps on an ideal face, and not rates of growth."}, "known_errors": ["This method's transition states missed our check against measurements: r²SCAN+rVV10 put 18 of 19, mostly of small molecules on silicon and metals, lower against the gas than experiments do, and was off by 0.38 eV on average (76% of their mean size, or 3.7 decades in a rate at 250 °C), and rev-vdW-DF2 by 0.30 eV (59%). A second check judged r²SCAN+rVV10's mean errors by pass marks that we fixed beforehand. Its measurements are mostly of small molecules, and its desorptions mostly of weakly bound ones, near 200 K. The 55 free-energy barriers to desorption from metals were 22% off, mostly too high, which passes, but is no better than guessing one value for all (rev-vdW-DF2 was 30% off, mostly too low, and misses). Without Au and Ag r²SCAN+rVV10's error is 32%, which would miss. The 31 on bare oxides and graphite were 18% off, which passes (rev-vdW-DF2 was 29% off, and misses). The 20 prefactors of desorption were 1.5 decades off, mostly too high, which only just passes, but is no better than guessing one value for all. The 16 free-energy barriers to a first reaction on metals were 26% off, mostly too low, which misses (rev-vdW-DF2 was 26% off, mostly too low, and misses). The 14 free-energy barriers to a layer's decomposition on metals were 51% off, mostly too high, which misses, and is no better than guessing one value for all (rev-vdW-DF2 was 50% off, and misses). The worst was four times too high, in a perfect layer that left its fragments no free site, and 3 more layers gave no value. The 10 chances that a precursor reacts at a collision were 4.2 decades off, too high in 8, which misses, and is no better than guessing one value for all (rev-vdW-DF2 was 4.0 decades off, too high in 8, and misses). About half of those references are our estimates from the dose that saturates a face, whereas the calculation is for its best site. The 12 chances that H₂ or CH₄ reacts at a collision with a metal were 1.6 decades off, too high in 12, which passes (rev-vdW-DF2 was 1.0 decades off, too high in 10, and passes). The 43 full layers' densities were 27% off, which misses. On metals the outcome was right for 42 of 43 molecules that react on heating, and 18 of 27 that leave whole, which misses. Another 5 of its slowest cases hadn't ended. No rate was checked for a precursor of Mo, Ru or Hf, on a native oxide, or for any precursor on a layer.", "The layer is one packing in a small periodic cell, on an ideal slab, and a missing molecule repeats in every cell. A real layer has a range of gaps, and boundaries and dirt, and can spread aside to make room. A co-reactant can also change it, as by hydrolysing a silane's remaining ligands. So these numbers don't say whether a real film grows. No barrier in a layer has been checked against a measurement.", "Forty cases on layers were searched again, from another seed and with twice the effort. In r²SCAN+rVV10, 76 bound states moved by 0.06 eV on average (5% of the binding), and three were lower by 0.2 to 0.9 eV. 126 reactions' tops moved by 0.15 eV (13% of their mean distance from the gas's level): 12 were lower by 0.2 to 1.3 eV, and 14 higher by 0.2 to 1.0. So the fastest rate at 250 °C moved over a hundredfold on 17 of 75 faces. Both searches share their potentials and their rules for sites, and can miss the same path.", "Outside the rates, energies are electronic ones, extrapolated to no smearing, with no zero-point, thermal or entropy terms and no spin–orbit coupling. They hold for this slab and coverage, and the slab's size wasn't varied for this case.", "These are calculated steps on ideal slabs, and no forecast of whether or where a film grows, even where the methods agree. A rule that we built on such steps called 22 of 50 published cases of selective deposition rightly (44%), where always saying “no selectivity” gets 25.", "The TiSi₂(001) slab isn't in its lowest form. The values here count from the slab as it was prepared, unless they say otherwise. We didn't test whether a state has taken a lower form."], "on_the_full_layer": {"the_layer_alone": {"room_above_the_roomiest_site_Å": 2.6, "work_function_eV": 2.82, "dipole_e_Å": 0.92}, "binding": {"value": {"quantity": "adsorption energy of the whole precursor, which is negative where it binds", "eV": {"r²SCAN+rVV10": -0.54, "optB88-vdW": -0.54, "rev-vdW-DF2": -0.36}, "agreement": "The slab's 3 methods with dispersion agree on the sign, and span 0.18 eV, or 33% of r²SCAN+rVV10's value."}, "held_by": "bonding of its Hf to an inhibitor's C", "shortest_distances_Å": {"its Hf to an inhibitor's C": 2.81}, "height_of_its_Hf_above_the_undisturbed_layer's_highest_heavy_atom_Å": 1.8, "bader_charge_of_the_bound_molecule_e": -0.08}, "reactions": [{"sort": "scission of its Hf–Cl bond", "equation": "HfCl₄ → HfCl₃* + Cl*", "outcome": "DFT converged a saddle.", "doubts": ["Some of these results are doubtful; see the notes after them."], "values": [{"quantity": "energy of the saddle, from the layer and the gas apart", "eV": {"r²SCAN+rVV10": 0.34, "optB88-vdW": 0.54, "rev-vdW-DF2": 0.56}, "agreement": "The slab's 3 methods with dispersion agree on the sign, and span 0.22 eV, or 65% of r²SCAN+rVV10's value."}, {"quantity": "barrier, from the bound precursor to the saddle", "eV": {"r²SCAN+rVV10": 0.89, "optB88-vdW": 1.08, "rev-vdW-DF2": 0.92}, "agreement": "The slab's 3 methods with dispersion span 0.19 eV, or 21% of r²SCAN+rVV10's value."}, {"quantity": "that top less the same reaction's on the clean face, each from its own reactants apart, in its own cell and at its own best site, which needn't be the same one", "eV": {"r²SCAN+rVV10": 3.74, "optB88-vdW": 3.76, "rev-vdW-DF2": 3.78}, "agreement": "The slab's 3 methods with dispersion agree on the sign, and span 0.04 eV, or 1% of r²SCAN+rVV10's value."}, {"quantity": "reaction energy with all the products on the surface, from the layer and the gas apart", "eV": {"r²SCAN+rVV10": -0.03, "optB88-vdW": 0.22, "rev-vdW-DF2": 0.22}, "agreement": "The slab's 3 methods with dispersion lie on both sides of zero, and span 0.25 eV."}], "states": [{"state": "the reaction's top", "energy_eV": 0.34, "lengths_Å": {"Hf157–Cl158": 2.67, "Hf157–Ti75": 3.3, "Cl158–Ti76": 2.62}, "height_of_its_Hf_above_the_undisturbed_layer's_highest_heavy_atom_Å": -1.7, "other_changes_among_the_surface's_own_bonds": "Si93–O129 formed", "bonded_neighbours_Å": {"Ti75": "O118 2.21, 8 Si at 2.58 to 3.08", "Ti76": "O144 2.37, Cl158 2.62, Si91 2.65, Si82 2.66, Si67 2.68, Si92 2.75, Si87 2.76, Si60 2.80, Si96 2.97", "Hf157": "H126 1.98, O118 2.20, Cl160 2.40, Cl161 2.44, Cl159 2.53, Cl158 2.67, Si91 2.88, Si85 3.04", "Cl158": "Ti76 2.62, Hf157 2.67"}, "bader_charges_e": {"Ti75": 1.35, "Ti76": 1.38, "Hf157": 2.31, "Cl158": -0.68}, "work_function_eV": 3.49, "dipole_e_Å": 0.34}, {"state": "the products on the surface", "energy_eV": -0.03, "lengths_Å": {"Hf157–Cl158": 3.93, "Hf157–Ti75": 3.13, "Cl158–Ti76": 2.58}, "height_of_its_Hf_above_the_undisturbed_layer's_highest_heavy_atom_Å": -1.8, "other_changes_among_the_surface's_own_bonds": "Si93–O129 formed", "bonded_neighbours_Å": {"Ti75": "O118 2.17, 8 Si at 2.56 to 3.01", "Ti76": "O144 2.33, Si82 2.58, Si67 2.61, Si60 2.64, Si91 2.75, Si92 2.79, Si96 2.84, Cl158 2.58", "Hf157": "H126 2.10, O118 2.16, Cl160 2.37, Cl161 2.39, Cl159 2.54, Si85 2.77, Si91 2.88", "Cl158": "Si87 2.26, Ti76 2.58"}, "bader_charges_e": {"Ti75": 1.34, "Ti76": 1.37, "Hf157": 2.21, "Cl158": -0.75}, "work_function_eV": 3.24, "dipole_e_Å": 0.57}], "positions_Å": {"the reaction's top": "Ti75 9.39 5.52 12.54; Ti76 5.82 8.43 12.65; Ti77 5.04 3.90 12.50; Hf157 7.16 5.12 14.93; Cl158 5.32 7.04 14.81; Cl159 5.24 3.48 14.99; Cl160 8.56 3.38 15.83; Cl161 6.78 5.73 17.26"}, "notes_on_the_results": {"doubts": ["Its saddle wasn't followed down to the reactants and the products.", "The search moved inhibitors by up to 1.8 Å across the face, and the energies include that. No barrier to those moves was calculated, so the layer may block more than this shows.", "Bonds that the equation doesn't show have changed in the reaction's top (Ti77–O129 parted), and its energy includes that.", "Bonds that the equation doesn't show have changed in the products on the surface (Ti77–O129 parted), and its energy includes that."]}}, {"sort": "an attack at the O that anchors the inhibitor, with a ligand going to the face's Ti", "equation": "[C₅H₇O₂]* + HfCl₄ → Cl* + [C₅H₇O₂]HfCl₃*", "outcome": "Its products didn't keep their bonds as DFT relaxed them."}], "rates": {"celsius": [150, 250, 350], "gas_pressure_Pa": 10, "log10_collisions_with_a_site_per_second": [4.2, 4.1, 4.1], "the_whole_molecule": {"vibrations": "estimated", "entropy_of_adsorption_J_per_mol_K_at_250_C_and_1_bar": -187, "desorption": {"log10_rate_constant_per_second": {"r²SCAN+rVV10": [12.0, "at once", "at once"], "rev-vdW-DF2": ["at once", "at once", "at once"], "optB88-vdW": [12.0, "at once", "at once"]}}, "log10_share_of_sites_taken_if_it_did_not_react": {"r²SCAN+rVV10": [-7.8, -9.0, -9.7], "rev-vdW-DF2": [-10.0, -10.7, -11.2], "optB88-vdW": [-7.9, -9.0, -9.8], "spread": [2.2, 1.7, 1.5]}}, "reactions": [{"equation": "HfCl₄ → HfCl₃* + Cl*", "note": "By r²SCAN+rVV10 at 150 °C its product mostly falls back, so its rate rests on the assumed further step, and would be higher if that is quicker.", "vibrations": "from the clean face and estimated", "over_its_transition_state_from_the_bound_molecule": {"log10_prefactor_per_second_at_250_C": 13.1, "arrhenius_activation_energy_eV_at_250_C": {"r²SCAN+rVV10": 0.97, "rev-vdW-DF2": 1.01, "optB88-vdW": 1.17}, "log10_rate_constant_per_second": {"r²SCAN+rVV10": [1.5, 3.7, 5.2], "rev-vdW-DF2": [1.1, 3.4, 4.9], "optB88-vdW": [-0.8, 1.9, 3.7], "spread": [2.3, 1.8, 1.5]}}, "log10_reverse_rate_constant_per_second": {"r²SCAN+rVV10": [8.1, 9.1, 9.7], "rev-vdW-DF2": [8.5, 9.3, 10.0], "optB88-vdW": [8.7, 9.5, 10.1], "spread": [0.6, 0.4, 0.4]}, "log10_rate_of_first_reaching_its_product_per_site_per_second": {"r²SCAN+rVV10": [-6.3, -5.2, -4.5], "rev-vdW-DF2": [-8.9, -7.4, -6.3], "optB88-vdW": [-8.7, -7.2, -6.1], "spread": [2.6, 2.2, 1.8]}, "log10_rate_per_site_per_second": {"r²SCAN+rVV10": [-14.5, -14.3, -14.2], "rev-vdW-DF2": [-17.4, -16.7, -16.2], "optB88-vdW": [-17.4, -16.7, -16.2], "spread": [2.9, 2.4, 2.0]}}]}}, "on_the_layer_with_one_molecule_missing": {"the_layer_alone": {"room_above_the_roomiest_site_Å": 4.1, "work_function_eV": 2.79, "dipole_e_Å": 0.94}, "binding": {"value": {"quantity": "adsorption energy of the whole precursor, which is negative where it binds", "eV": {"r²SCAN+rVV10": -3.01, "optB88-vdW": -2.93, "rev-vdW-DF2": -2.8}, "agreement": "The slab's 3 methods with dispersion agree on the sign, and span 0.21 eV, or 7% of r²SCAN+rVV10's value."}, "held_by": "bonding of its Hf to the face's Si and bonding of its Cl to the face's Ti", "shortest_distances_Å": {"its Cl to the face's Ti": 2.45, "its Hf to the face's Si": 2.77}, "height_of_its_Hf_above_the_undisturbed_layer's_highest_heavy_atom_Å": -1.5, "bader_charge_of_the_bound_molecule_e": -0.6}, "reactions": [{"sort": "scission of its Hf–Cl bond", "equation": "HfCl₄ → HfCl₃* + Cl*"}], "not_searched": ["No further reaction was searched, since in the learned potential the precursor reacts freely with the face itself."], "rates": {"celsius": [150, 250, 350], "gas_pressure_Pa": 10, "log10_collisions_with_a_site_per_second": [4.2, 4.1, 4.1], "the_whole_molecule": {"vibrations": "estimated", "entropy_of_adsorption_J_per_mol_K_at_250_C_and_1_bar": -187, "desorption": {"log10_prefactor_per_second_at_250_C": 17.6, "arrhenius_activation_energy_eV_at_250_C": {"r²SCAN+rVV10": 2.89, "rev-vdW-DF2": 2.68, "optB88-vdW": 2.82}, "log10_rate_constant_per_second": {"r²SCAN+rVV10": [-16.8, -10.2, -5.8], "rev-vdW-DF2": [-14.4, -8.2, -4.1], "optB88-vdW": [-15.9, -9.5, -5.2], "spread": [2.4, 2.0, 1.7]}}, "log10_share_of_sites_taken_if_it_did_not_react": {"r²SCAN+rVV10": [0.0, 0.0, 0.0], "rev-vdW-DF2": [0.0, 0.0, 0.0], "optB88-vdW": [0.0, 0.0, 0.0], "spread": [0.0, 0.0, 0.0]}}, "reactions": [{"equation": "HfCl₄ → HfCl₃* + Cl*"}]}}, "notes_on_the_results": {"doubts": ["This four-layer slab takes a slight (2×1) distortion, which is calculated and not a measured one."]}, "run_times": ["annealing of the layer with the learned potential PET-MAD and D3(BJ), 2 runs (141 to 156 atoms): 748 to 833 s each on 16 vCPUs (AMD EPYC).", "search for the precursor's poses on the layer with the learned potential PET-MAD and D3(BJ), 2 runs (146 to 161 atoms): 534 to 689 s each on 16 vCPUs (AMD EPYC, Intel Xeon).", "search for the precursor's reaction in the layer with the learned potential PET-MAD and D3(BJ), 3 runs (146 to 161 atoms): 2,423 to 3,906 s each on 16 vCPUs (AMD EPYC, Intel Xeon).", "r²SCAN+rVV10 relaxation of a molecule in the DFT code, with the learned potential PET-MAD choosing the steps (5 atoms): 19 s on 8 vCPUs (AMD EPYC).", "r²SCAN+rVV10 single point of a molecule in the DFT code, with a search for lower electronic states (5 atoms): 35 s on 8 vCPUs (AMD EPYC).", "r²SCAN+rVV10 relaxation, with the learned potential PET-MAD choosing the steps, 16 runs (141 to 161 atoms): 43 to 709 s each on 16 vCPUs (AMD EPYC, Intel Xeon).", "anneals by molecular dynamics, and relaxations with a learned potential, and not DFT, 6 runs (146 to 161 atoms): 138 to 196 s each on one shared H100.", "r²SCAN+rVV10 single point, with a search for lower electronic states, 8 runs (141 to 161 atoms): 588 to 907 s each on 16 vCPUs (AMD EPYC).", "r²SCAN+rVV10 search for a saddle in the DFT code, with the learned potential PET-MAD choosing the steps, 3 runs (146 to 161 atoms): 642 to 1,182 s each on 16 vCPUs (AMD EPYC, Intel Xeon).", "rev-vdW-DF2 single point, with a search for lower electronic states, 8 runs (141 to 161 atoms): 364 to 1,991 s each on 16 vCPUs (AMD EPYC, Intel Xeon).", "optB88-vdW single point, with a search for lower electronic states, 8 runs (141 to 161 atoms): 279 to 1,722 s each on 16 vCPUs (AMD EPYC, Intel Xeon).", "rev-vdW-DF2 single point of a molecule in the DFT code, with a search for lower electronic states (5 atoms): 25 s on 8 vCPUs (AMD EPYC).", "optB88-vdW single point of a molecule in the DFT code, with a search for lower electronic states (5 atoms): 25 s on 8 vCPUs (AMD EPYC)."]}